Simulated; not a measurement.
{"material": "Pd(001) on Pt₂Si(101) (ThH₂ structure)", "family": "metal films on silicides and a germanide", "design": {"metal": "Pd(001)", "substrate": "Pt2Si(101)"}, "interface": "Pd(001) on Pt₂Si(101) (ThH₂ structure)", "metal_structure": "fcc", "model": "A clean film on a clean face, at 0 K. It is strained to a common cell with at least six of its atoms to a layer, and never to a smaller one or a multiple of that, even where the two lattices match, so it usually meets the face at many different sites. The work of adhesion is the work to part them, or twice the metal's surface energy if that is less. The contact angle follows from it by the Young–Dupré equation.", "method": "r²SCAN+rVV10 with PAW at 450 eV, in the DFT code. The learned potential PET-MAD searched for the face's reconstruction and the film's placing, and DFT relaxed the lowest that it found, with the ceramic's lower half held and the film's outer layers rigid. There is no dipole correction. Each material's crystal and surface energy, and an insulator's band edges, were calculated once beforehand, and aren't among this design's timed runs.", "check_against_measurements": {"summary": "No measurement of wetting was found for these crystals, so the values are unchecked. On insulating oxides and halides, the same method's changes were 0.73 J/m² off, against 0.84 for predicting none.", "properties": {}}, "work_of_adhesion_J_per_m2": 3.16, "work_to_part_J_per_m2": 3.16, "work_to_part_before_sides_relax_J_per_m2": 3.71, "work_to_part_by_PET_MAD_J_per_m2": 2.62, "given_back_as_sides_relax_J_per_m2": {"film": 0.25, "ceramic": 0.29}, "contact_angle_degrees": 60, "metal_surface_energy_J_per_m2": 2.1, "ceramic_surface_energy_mean_of_both_faces_J_per_m2": 1.71, "first_layer_above_highest_ceramic_atom_angstrom": 1.45, "first_layer_to_nearest_ceramic_atom": {"Pd–Pt": {"least_angstrom": 2.52, "mean_angstrom": 2.65, "film_atoms": 15, "film_atoms_near_the_least": 15, "near_means_within_angstrom": 0.35}, "Pd–Si": {"least_angstrom": 2.37, "mean_angstrom": 2.66, "film_atoms": 15, "film_atoms_near_the_least": 11, "near_means_within_angstrom": 0.35}}, "in_the_top_angstrom_of_a_cell_of_the_bare_face": "1 Pt and 1 Si", "area_angstrom2": 112.0, "film_principal_strains": [0.0139, -0.0271], "angle_as_laid_between_film_shortest_in_plane_bond_and_face_shortest_repeat_degrees": 31.1, "k_mesh": [3, 2, 1], "crystals": ["Pt₂Si is indexed in I4/mmm, with a = 3.935 Å, c = 5.933 Å, as DFT relaxed it. It started from the Crystallography Open Database's entry 1539010, which PET-MAD relaxed first."], "structure_relaxed_by_PET_MAD": {"cell_angstrom": [[-4.327, 6.887, 0.0], [-11.94, -6.887, 0.0], [0.0, 0.0, 26.886]], "elements": ["Pt", "Pt", "Pt", "Pt", "Pt", "Pt", "Pt", "Pt", "Si", "Si", "Si", "Si", "Si", "Si", "Si", "Si", "Pt", "Pt", "Pt", "Pt", "Pt", "Pt", "Pt", "Pt", "Pt", "Pt", "Pt", "Pt", "Pt", "Pt", "Pt", "Pt", "Si", "Si", "Si", "Si", "Si", "Si", "Si", "Si", "Pt", "Pt", "Pt", "Pt", "Pt", "Pt", "Pt", "Pt", "Pt", "Pt", "Pt", "Pt", "Pt", "Pt", "Pt", "Pt", "Si", "Si", "Si", "Si", "Si", "Si", "Si", "Si", "Pt", "Pt", "Pt", "Pt", "Pt", "Pt", "Pt", "Pt", "Pd", "Pd", "Pd", "Pd", "Pd", "Pd", "Pd", "Pd", "Pd", "Pd", "Pd", "Pd", "Pd", "Pd", "Pd", "Pd", "Pd", "Pd", "Pd", "Pd", "Pd", "Pd", "Pd", "Pd", "Pd", "Pd", "Pd", "Pd", "Pd", "Pd", "Pd", "Pd", "Pd", "Pd", "Pd", "Pd", "Pd", "Pd", "Pd", "Pd", "Pd", "Pd", "Pd", "Pd", "Pd", "Pd", "Pd", "Pd", "Pd", "Pd", "Pd", "Pd", "Pd", "Pd", "Pd", "Pd", "Pd", "Pd", "Pd", "Pd"], "positions_angstrom": [[-6.636, -0.83, 5.5], [-10.703, -0.83, 5.5], [-12.606, -4.274, 5.5], [-4.732, 2.613, 5.5], [-8.799, 2.613, 5.5], [-8.539, -4.274, 5.5], [-14.77, -0.83, 5.5], [-2.569, -0.83, 5.5], [-8.638, -1.97, 6.004], [-12.706, -1.97, 6.004], [-2.668, 1.473, 6.004], [-6.735, 1.473, 6.004], [-10.802, 1.473, 6.004], [-10.542, -5.414, 6.004], [-4.832, 4.917, 6.004], [-4.572, -1.97, 6.004], [-6.538, -3.131, 6.941], [-10.605, -3.131, 6.941], [-0.567, 0.312, 6.941], [-4.634, 0.312, 6.941], [-8.701, 0.312, 6.941], [-12.768, 0.312, 6.941], [-2.731, 3.756, 6.941], [-6.798, 3.756, 6.941], [-8.571, -2.007, 8.523], [-12.638, -2.007, 8.523], [-2.601, 1.436, 8.523], [-6.668, 1.436, 8.523], [-10.735, 1.436, 8.523], [-10.474, -5.451, 8.523], [-4.764, 4.88, 8.523], [-4.504, -2.007, 8.523], [-6.491, -3.156, 9.353], [-10.558, -3.156, 9.353], [-0.521, 0.288, 9.353], [-4.588, 0.288, 9.353], [-8.655, 0.288, 9.353], [-12.722, 0.288, 9.353], [-2.685, 3.732, 9.353], [-6.752, 3.732, 9.353], [-6.577, -0.841, 10.163], [-10.66, -0.841, 10.209], [-12.572, -4.321, 10.168], [-4.682, 2.589, 10.177], [-8.744, 2.596, 10.188], [-8.5, -4.303, 10.195], [-14.718, -0.856, 10.173], [-2.502, -0.874, 10.19], [-6.479, -3.144, 11.692], [-10.588, -3.184, 11.719], [-0.479, 0.24, 11.761], [-4.531, 0.253, 11.728], [-8.598, 0.293, 11.735], [-12.722, 0.295, 11.774], [-2.649, 3.722, 11.736], [-6.717, 3.695, 11.767], [-6.535, -0.946, 12.747], [-10.642, -0.851, 12.801], [-12.504, -4.362, 12.738], [-4.603, 2.559, 12.72], [-8.613, 2.502, 13.663], [-8.38, -4.332, 13.883], [-14.632, -0.868, 12.765], [-2.394, -0.922, 12.825], [-8.59, -2.097, 13.134], [-12.63, -2.085, 13.337], [-2.579, 1.406, 13.263], [-6.558, 1.376, 13.232], [-10.65, 1.527, 13.074], [-10.464, -5.459, 13.325], [-4.639, 4.84, 13.375], [-4.414, -2.036, 13.243], [-24.189, -2.238, 15.613], [-22.135, -0.611, 15.112], [-19.752, 0.618, 15.53], [-17.132, 2.177, 15.179], [-26.672, -3.318, 15.127], [-22.968, -4.616, 15.593], [-20.827, -3.053, 15.643], [-18.465, -1.671, 15.235], [-15.902, -0.242, 15.303], [-25.391, -5.836, 15.578], [-25.912, -0.186, 14.996], [-23.833, 1.518, 15.604], [-21.301, 2.801, 15.168], [-18.847, 4.304, 15.265], [-28.314, -1.152, 15.629], [-26.376, -1.695, 17.414], [-24.021, -0.332, 17.47], [-21.67, 1.09, 17.397], [-19.255, 2.497, 17.377], [-16.864, 3.803, 17.41], [-24.993, -3.988, 17.5], [-22.554, -2.592, 17.573], [-20.191, -1.179, 17.457], [-17.78, 0.186, 17.368], [-15.445, 1.56, 17.38], [-23.535, -6.326, 17.551], [-21.167, -4.952, 17.566], [-18.744, -3.49, 17.436], [-16.434, -2.156, 17.295], [-14.072, -0.822, 17.45], [-24.51, -2.15, 19.44], [-22.122, -0.773, 19.44], [-19.734, 0.605, 19.44], [-17.346, 1.982, 19.44], [-26.899, -3.528, 19.44], [-23.068, -4.446, 19.44], [-20.68, -3.068, 19.44], [-18.292, -1.691, 19.44], [-15.904, -0.314, 19.44], [-25.456, -5.823, 19.44], [-25.953, 0.146, 19.44], [-23.565, 1.523, 19.44], [-21.177, 2.9, 19.44], [-18.789, 4.278, 19.44], [-28.341, -1.232, 19.44], [-26.426, -1.691, 21.386], [-24.038, -0.314, 21.386], [-21.65, 1.064, 21.386], [-19.262, 2.441, 21.386], [-16.873, 3.819, 21.386], [-24.983, -3.987, 21.386], [-22.595, -2.609, 21.386], [-20.207, -1.232, 21.386], [-17.819, 0.146, 21.386], [-15.431, 1.523, 21.386], [-23.541, -6.282, 21.386], [-21.153, -4.905, 21.386], [-18.765, -3.528, 21.386], [-16.376, -2.15, 21.386], [-13.988, -0.773, 21.386]]}, "structure_relaxed_by_DFT": {"cell_angstrom": [[-4.327, 6.887, 0.0], [-11.94, -6.887, 0.0], [0.0, 0.0, 26.886]], "elements": ["Pt", "Pt", "Pt", "Pt", "Pt", "Pt", "Pt", "Pt", "Si", "Si", "Si", "Si", "Si", "Si", "Si", "Si", "Pt", "Pt", "Pt", "Pt", "Pt", "Pt", "Pt", "Pt", "Pt", "Pt", "Pt", "Pt", "Pt", "Pt", "Pt", "Pt", "Si", "Si", "Si", "Si", "Si", "Si", "Si", "Si", "Pt", "Pt", "Pt", "Pt", "Pt", "Pt", "Pt", "Pt", "Pt", "Pt", "Pt", "Pt", "Pt", "Pt", "Pt", "Pt", "Si", "Si", "Si", "Si", "Si", "Si", "Si", "Si", "Pt", "Pt", "Pt", "Pt", "Pt", "Pt", "Pt", "Pt", "Pd", "Pd", "Pd", "Pd", "Pd", "Pd", "Pd", "Pd", "Pd", "Pd", "Pd", "Pd", "Pd", "Pd", "Pd", "Pd", "Pd", "Pd", "Pd", "Pd", "Pd", "Pd", "Pd", "Pd", "Pd", "Pd", "Pd", "Pd", "Pd", "Pd", "Pd", "Pd", "Pd", "Pd", "Pd", "Pd", "Pd", "Pd", "Pd", "Pd", "Pd", "Pd", "Pd", "Pd", "Pd", "Pd", "Pd", "Pd", "Pd", "Pd", "Pd", "Pd", "Pd", "Pd", "Pd", "Pd", "Pd", "Pd", "Pd", "Pd"], "positions_angstrom": [[-6.636, -0.83, 5.5], [-10.703, -0.83, 5.5], [-12.606, -4.274, 5.5], [-4.732, 2.613, 5.5], [-8.799, 2.613, 5.5], [-8.539, -4.274, 5.5], [-14.77, -0.83, 5.5], [-2.569, -0.83, 5.5], [-8.638, -1.97, 6.004], [-12.706, -1.97, 6.004], [-2.668, 1.473, 6.004], [-6.735, 1.473, 6.004], [-10.802, 1.473, 6.004], [-10.542, -5.414, 6.004], [-4.832, 4.917, 6.004], [-4.572, -1.97, 6.004], [-6.538, -3.131, 6.941], [-10.605, -3.131, 6.941], [-0.567, 0.312, 6.941], [-4.634, 0.312, 6.941], [-8.701, 0.312, 6.941], [-12.768, 0.312, 6.941], [-2.731, 3.756, 6.941], [-6.798, 3.756, 6.941], [-8.571, -2.007, 8.523], [-12.638, -2.007, 8.523], [-2.601, 1.436, 8.523], [-6.668, 1.436, 8.523], [-10.735, 1.436, 8.523], [-10.474, -5.451, 8.523], [-4.764, 4.88, 8.523], [-4.504, -2.007, 8.523], [-6.491, -3.156, 9.353], [-10.558, -3.156, 9.353], [-0.521, 0.288, 9.353], [-4.588, 0.288, 9.353], [-8.655, 0.288, 9.353], [-12.722, 0.288, 9.353], [-2.685, 3.732, 9.353], [-6.752, 3.732, 9.353], [-6.581, -0.84, 10.152], [-10.642, -0.846, 10.197], [-12.562, -4.326, 10.17], [-4.669, 2.583, 10.169], [-8.741, 2.598, 10.163], [-8.491, -4.314, 10.179], [-14.709, -0.864, 10.17], [-2.492, -0.885, 10.183], [-6.479, -3.146, 11.685], [-10.558, -3.198, 11.707], [-0.447, 0.224, 11.752], [-4.513, 0.232, 11.711], [-8.59, 0.332, 11.742], [-12.7, 0.262, 11.752], [-2.622, 3.719, 11.736], [-6.706, 3.66, 11.762], [-6.516, -0.957, 12.672], [-10.631, -0.83, 12.747], [-12.476, -4.395, 12.722], [-4.574, 2.556, 12.682], [-8.577, 2.458, 13.596], [-8.388, -4.271, 13.889], [-14.592, -0.899, 12.813], [-2.387, -0.951, 12.739], [-8.591, -2.045, 13.128], [-12.568, -2.122, 13.318], [-2.564, 1.373, 13.234], [-6.493, 1.339, 13.25], [-10.681, 1.537, 13.089], [-10.411, -5.472, 13.286], [-4.636, 4.828, 13.355], [-4.405, -2.061, 13.235], [-24.324, -2.21, 15.627], [-22.17, -0.718, 15.085], [-19.84, 0.619, 15.457], [-17.164, 2.082, 15.17], [-26.764, -3.336, 15.068], [-22.985, -4.507, 15.574], [-20.742, -3.109, 15.597], [-18.452, -1.617, 15.185], [-15.826, -0.27, 15.253], [-25.369, -5.8, 15.55], [-25.98, -0.13, 15.033], [-23.803, 1.474, 15.57], [-21.313, 2.84, 15.157], [-18.82, 4.274, 15.214], [-28.345, -1.136, 15.584], [-26.417, -1.707, 17.364], [-24.036, -0.331, 17.434], [-21.672, 1.078, 17.352], [-19.261, 2.481, 17.312], [-16.888, 3.794, 17.336], [-25.022, -3.987, 17.464], [-22.54, -2.578, 17.478], [-20.175, -1.186, 17.394], [-17.79, 0.18, 17.28], [-15.465, 1.549, 17.324], [-23.519, -6.301, 17.48], [-21.159, -4.945, 17.507], [-18.715, -3.488, 17.372], [-16.411, -2.147, 17.233], [-14.064, -0.806, 17.387], [-24.506, -2.148, 19.358], [-22.118, -0.77, 19.358], [-19.729, 0.607, 19.358], [-17.341, 1.984, 19.358], [-26.894, -3.525, 19.358], [-23.063, -4.444, 19.358], [-20.675, -3.066, 19.358], [-18.287, -1.689, 19.358], [-15.899, -0.311, 19.358], [-25.451, -5.821, 19.358], [-25.948, 0.148, 19.358], [-23.56, 1.525, 19.358], [-21.172, 2.903, 19.358], [-18.784, 4.28, 19.358], [-28.336, -1.23, 19.358], [-26.421, -1.689, 21.304], [-24.033, -0.311, 21.304], [-21.645, 1.066, 21.304], [-19.257, 2.444, 21.304], [-16.868, 3.821, 21.304], [-24.978, -3.984, 21.304], [-22.59, -2.607, 21.304], [-20.202, -1.23, 21.304], [-17.814, 0.148, 21.304], [-15.426, 1.525, 21.304], [-23.536, -6.28, 21.304], [-21.148, -4.903, 21.304], [-18.76, -3.525, 21.304], [-16.372, -2.148, 21.304], [-13.984, -0.77, 21.304]]}, "notes_on_the_results": {"warnings": ["The ceramic's top, from which the height is taken, is at its highest Si, and 0.68 Å above the bare face's. Of the atoms in its outer 1 Å, 3 of 8 Si have risen by 0.12 to 1.18 Å, 2 of 8 Pt have risen by 0.11 to 0.15 Å and 1 of 8 Pt has sunk by 0.11 Å. The rest have kept their heights within 0.1 Å."]}, "run_times": ["search of a film's placings with PET-MAD (132 atoms): 182 s on 16 vCPUs (AMD EPYC).", "r²SCAN+rVV10 relaxation of a slab, 5 runs (60 to 132 atoms): 31 to 682 s each on 16 vCPUs (AMD EPYC)."]}